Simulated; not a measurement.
{"formula": "CuCdAlTe3", "space_group": "Cm", "property": "refractive index and optical absorption", "method": {"name": "r²SCAN+rVV10 by independent particles, moved to HSE06's gap, without excitons, local fields, phonons or spin–orbit coupling", "program": "dft", "known_error": "In our tests on 54 crystals with direct gaps over 1.2 eV, it missed the refractive index measured below the gap by 3% on average, while Abbe numbers were about a quarter too high, and absorption near the edge was often only half the measured."}, "notes": ["If p, d or f levels of Te form a band edge, spin–orbit coupling mixes them, which can shrink the spread between polarisations.", "The onsets share the error of HSE06's gap. In our tests on 80 compounds of Cu or Ag, HSE06 missed the measured gap by 0.35 eV on average, and was usually too narrow.", "The remaining notes are on the crystal's structure and ground state.", "r²SCAN+rVV10 puts Cu's and Ag's filled d levels too high, so such a compound's gap is typically 0.6 to 1.1 eV too narrow, and can close."], "caution": "Some of these results are doubtful; see the notes after them.", "structure": {"cell": {"a": 14.452, "b": 4.341, "c": 6.212, "beta": 115.34}, "sites": [["Cu", "2a", 0, 0, 0], ["Cd", "2a", 0.3327, 0, 0.3168], ["Al", "2a", 0.6598, 0, 0.6341], ["Te", "2a", 0.1513, 0, 0.8802], ["Te", "2a", 0.5046, 0, 0.2199], ["Te", "2a", 0.8348, 0, 0.606]], "relaxed_in": "r²SCAN+rVV10", "starting_structure": "a calculated one, made by putting other elements into a structure from the Materials Project or the Crystallography Open Database and relaxing it with the learned potential PET-OMat"}, "values": {"refractive_index_at_long_wavelengths": 2.81, "electronic_permittivity": 7.89, "refractive_index_at_589_nm": 3.16, "refractive_index_at_589_nm_by_polarisation": {"along b": 2.99, "at 38° from a": 3.24, "at 12° from c": 3.26}, "birefringence_at_long_wavelengths": 0.075, "birefringence_at_589_nm": 0.274, "abbe_number": null, "onset_of_direct_absorption_at_1_per_μm_eV": 1.77, "onset_above_band_gap_eV": 0.25, "onset_of_direct_absorption_at_10_per_μm_eV": 2.8, "direct_absorption_at_589_nm_per_μm": 3.3, "efficiency_of_an_ideal_solar_cell_0.5_μm_thick_by_direct_absorption_percent": 25.3}, "ground_state": {"method": "r²SCAN+rVV10", "program": "dft", "energy_above_hull_meV_per_atom": 16, "magnetic_order": "none"}, "notes_on_the_results": {"notes": ["Every transition is moved up by 0.53 eV, which makes the least direct gap 1.52 eV, as in HSE06. That is also its band gap.", "The transition across r²SCAN+rVV10's least direct gap, at Γ, is allowed: its Kane energy 2|p|²/m is 1.6 eV, as a mean over polarisations.", "Some polarisation reaches 1 per μm at 1.56 eV, and at 1.86 eV all of them do, a spread of 0.30 eV.", "Up to 9 eV, the mean ε₂, smoothed, has a peak of 13 at 5.5 eV.", "Light of 589 nm lies above the direct gap, so the index there is the real part of a complex one, which we haven't tested and which can change fast with the wavelength. The mean index rises by 0.1720 from 656 to 486 nm, for an Abbe number of 12.6, which doesn't count, since the crystal absorbs at or near those wavelengths.", "Sunlight (AM1.5G) offers 28.4 mA/cm² above the band gap of 1.52 eV, of which a film 500 nm thick on a mirror, with no reflection at its front, absorbs 22.7. With only the radiative loss of a perfect absorber with that gap, a film's efficiency would be 25.3%.", "Spin–orbit coupling, which is left out, narrows the least direct gap by 0.16 eV, and may move the onsets by as much. The absorption at 589 nm could then be much stronger."]}, "run_times": {"this_property": ["HSE06 single point with band energies (6 atoms, 72 k-points, bands at 2 k-points): 75 s on 16 vCPUs (Intel Xeon).", "r²SCAN+rVV10 single point with independent-particle optics, 2 runs (6 atoms, 192 k-points): 31 s (1 k-point for the optics, 11 empty bands) and 6.5 min (32 empty bands) on 4 vCPUs (AMD EPYC).", "Together these used 48 vCPU-minutes."]}}